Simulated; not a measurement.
{"formula": "RuGa3", "space_group": "P4_2/mnm", "property": "point defect", "of": {"defect": "B on Ga's site", "site": ["Ga", "4c", 0, 0.5, 0]}, "method": {"name": "HSE06 supercell at one k-point, with the atoms held where r²SCAN left them after a search in PBEsol, and corrected for its size", "program": "VASP 6.6.1, with our DFT code for the band gap and the permittivities, and pydefect 0.10.1 for the correction", "known_error": "This sort of defect wasn't checked systematically, but donors' levels deeper than 0.1 eV were 0.3 eV from measured ones on average, and anion vacancies' 0.5 eV."}, "notes": ["VASP then ran HSE06 on one of the defect's structures and on the perfect cell, with the atoms held. Those are the states that were stable in r²SCAN or might become so, and the hybrid hasn't tested any other charge. The valence-band top is the perfect cell's highest level, moved by r²SCAN's step from its k-point to the true top, and the gap of 0.8 eV is HSE06's by our DFT code.", "An electron that might trap itself beside it wasn't sought. Only the nearest neighbours are listed, so longer bonds may be left out.", "The remaining notes are on the crystal's structure and ground state.", "In an intermetallic compound, boride, carbide or silicide of a transition metal, the gap in r²SCAN can be too wide as well as too narrow."], "values": {"host_band_gap_eV": 0.8, "stable_charges": [0], "transition_levels": []}, "structure": {"cell": {"a": 6.461, "c": 6.727}, "sites": [["Ru", "4f", 0.1598, 0.1598, 0], ["Ga", "4c", 0, 0.5, 0], ["Ga", "8j", 0.3455, 0.3455, 0.2655]], "relaxed_in": "r²SCAN", "starting_structure": "a measured one from the Crystallography Open Database"}, "ground_state": {"method": "r²SCAN", "program": "our DFT code", "energy_above_hull_meV_per_atom": 0, "magnetic_order": "none"}, "notes_on_the_results": {"notes": ["Charges from +2 to −2 were calculated, in a supercell of 64 atoms whose images lie 11.3 Å apart. There, at one mean-value k-point, away from Γ, VASP relaxed 15 defect structures with PBEsol, and then, with r²SCAN, the best at each charge that the defect held. A relaxation stops, often at its first step in the second functional, once it is predicted to gain under 4 meV more in the first or 8 meV in the second, and that gain is counted. One that runs out of steps may have up to 50 meV left. The size correction (after Kumagai and Oba) uses a static permittivity of 31 to 40 by axis. Of two sites it is on the one that is lowest at a charge of 0, by 0.45 eV in PBEsol. Its other charges were started only there, and on another site its levels may differ.", "The defect is neutral at every Fermi level, with no level found in the gap. No positive state was found to be stable in the gap. No negative state was found to be stable in the gap.", "Counting from the valence-band top, the study from r²SCAN's energies, in the same gap, has no level in the gap.", "At a charge of 0, it has 2 Ru at 2.11 Å and 4 Ga at 2.84 Å, where Ga had 2 Ru at 2.43 Å and 4 Ga at 2.91 Å."]}, "run_times": {"this_property": ["Our DFT code, r²SCAN single point (16 atoms, 36 k-points): 17 s on 4 vCPUs (Intel Xeon).", "Our DFT code, HSE06 single point with band energies (16 atoms, 54 k-points, bands at 5 k-points): 3.5 min on 16 vCPUs (Intel Xeon).", "Our DFT code, r²SCAN single point with band energies (16 atoms, 5×5×5 k-mesh, bands at 4 k-points): 21 s on 4 vCPUs (Intel Xeon Platinum 8259CL).", "Our DFT code, r²SCAN DFPT Γ-point phonons, permittivity and Born charges with their ground state (16 atoms, 5×5×5 k-mesh, further k-points of its own for the field's response): 2.9 min on 16 vCPUs (AMD EPYC).", "pydefect, finite-size charge corrections, 11 runs: 3 s each on 4 vCPUs (AMD EPYC), summing to 33 s.", "Its runs, timed or not, include those on the perfect crystal, and the semilocal search for the defect's structures."]}}